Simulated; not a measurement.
{"fragment": "Hf(NH2)(HI)I2", "formula": "HfH3NI3", "face": "HfN(100)", "about": "Part of a network of reactions for the thermal atomic layer deposition of HfN on itself. The slab was cut from the crystal at rev-vdW-DF2's lattice (a = 4.529 Å), and is 6.9 Å thick, with its lowest 50% of atoms held and Hf and N outermost. In rev-vdW-DF2 it had the lowest surface energy of 6 endings with the film's own formula, of 6 low-index faces that aren't polar, each in its smallest cell. In rev-vdW-DF2's tests of this slab with Cl, CO and an adatom, a finer k-mesh than the energies' moved an energy of adsorption by up to 0.02 eV (1.1%), a wider cell (where the site was the same) by 0.01 eV (0.6%), and more held layers by 0.07 eV (3.0%), where the percentages are of those energies' mean size. Its low work function can bring the program's warning of density in the vacuum, but 7.5 Å more vacuum moved the energies of NH₃, NH₂ and Br by at most 0.001 eV (0.1% of their binding). Vibrations are taken on a rigid slab, so by the reduced mass the stretch of a bond to one of its N, other than H's, can be a quarter or more too low.", "method": "Plane-wave PAW DFT. rev-vdW-DF2 made the structures and vibrations, from starts that learned potentials proposed, and r²SCAN+rVV10, optB88-vdW and RPBE are single points on those structures. optB88-vdW is close kin to rev-vdW-DF2, so their agreement shows little, and RPBE has no dispersion, so it binds large fragments too weakly. A star marks what is adsorbed. Each fragment is alone in its cell on a clean face, where a film that grows is crowded and rough. Energies are electronic, with no zero-point energy unless they say so. The slab is Hf40N40, with its lowest 40 atoms held, in a cell of 1.03 nm² by 25 Å, with a dipole correction. Its k-mesh is 2×2 shifted for structures and 3×3 for energies, which are extrapolated from a Gaussian smearing of 0.2 eV. Each energy had a search for lower electronic states. rev-vdW-DF2's also tested for a magnet, and the other methods have spin only where it found one. Free molecules and solids were relaxed in rev-vdW-DF2 too, in cells and meshes of their own, and each method has one cutoff for them and the slab. Atoms count as bonded within 1.22 times the sum of their covalent radii plus 0.1 Å, and hollows of different stacking aren't told apart. Wavenumbers are with the slab held still, so by the reduced mass the stretch of a bond to one of its atoms is too low, by up to about half where that atom is much the lighter.", "search": "The learned potential PET-MAD relaxed 112 starts, which were made by docking it at random sites. It then tried 96 changes to the lowest. Another learned potential relaxed 144 more starts. DFT relaxed 2 of the proposed structures.", "known_errors": ["Against 9 binding energies of H, O and small molecules on Ru, Rh and Ir, derived from measurements, the mean absolute error was 0.33 eV (29% of the mean size) in rev-vdW-DF2, 0.49 (43%) in r²SCAN+rVV10, 0.33 (29%) in optB88-vdW and 0.29 (25%) in RPBE. In rev-vdW-DF2, all of them were too strong. RPBE's error is mostly that of NH₃ and two alkanes, which it binds too weakly or not at all. In rev-vdW-DF2, 7 differences between them of over 0.2 eV (0.61 on average) were 25% off, and 100% had the right sign. So rev-vdW-DF2 missed our pass mark (0.2 eV and 25%, with differences under 50% off and 85% right in sign). Trends between faces are barely tested. No measured case had a halogen, a precursor or a large ligand, or was on Mo or a compound.", "In all 26 whole reactions that were checked against tabulated enthalpies (of metal halides, carbonyls and RuO₄), all four methods put the way from the gaseous precursor to the film too far uphill, by a mean 1.6 to 1.9 eV a molecule (47% to 57% of the mean size). Their spread doesn't show this error, and how it's shared among the steps is unknown.", "A random 75 early fragments were searched again, about three times as hard and from another seed. In rev-vdW-DF2 that found a state over 0.1 eV lower (3% of a mean formation energy) in 6 of them, by at most 0.8 eV. The larger ones among them had had about 50 to 65 starts on PET-MAD, where later ones have 112."], "first_starts_that_became_something_else_on_PET-MAD": {"Hf(NH2)I3* + H*": 73, "Hf(NH2)I2* + H* + I*": 5, "HfH(NH2)I3*": 3, "Hf(NH2)I2* + HI*": 3, "others": 1}, "formation_energy_eV": {"reaction": "Hf(solid) + 3 HI(g) + NH3(g) → Hf(NH2)(HI)I2* + 1.5 H2(g)", "rev-vdW-DF2": -6.9, "r²SCAN+rVV10": -7.74, "optB88-vdW": -7.31, "RPBE": -4.93, "range": "2.81 eV, 42% of their mean size (0.84 eV without RPBE)", "signs": "agree"}, "in_rev-vdW-DF2": {"bonded": "Hf to 4 Hf and 1 N; I to 1 Hf (×3); N to 1 Hf", "bonds_to_the_slab_Å": {"Hf1–N(s)": [2.13], "Hf1–Hf(s)": [3.07, 3.15, 3.21, 3.33], "I2–Hf(s)": [3.36], "I4–Hf(s)": [2.98], "I5–Hf(s)": [2.98], "N6–Hf(s)": [2.26]}, "own_bonds_Å": {"Hf1–I2": 2.85, "I2–H3": 1.91, "Hf1–I4": 2.96, "Hf1–I5": 2.92, "Hf1–N6": 2.19, "N6–H7": 1.02, "N6–H8": 1.03}, "bader_charge_e": -0.76, "bader_charges_e": {"Hf1": 1.62, "I2": -0.3, "H3": -0.22, "I4": -0.62, "I5": -0.62, "N6": -1.33, "H7": 0.35, "H8": 0.35}, "work_function_eV": {"clean": 2.87, "with_it": 4.0}, "d_band_centre_of_the_bonded_atoms_when_clean_eV": 1.44, "largest_move_of_a_slab_atom_Å": 0.15, "wavenumbers_cm-1": "24 37 40 47 62 71 81 91 104 129 137 156 186 242 359 370 461 515 654 676 1020 1481 3341 3417", "structure_Å": "Hf1 0.00 0.00 2.18; I2 0.92 2.46 3.29; H3 0.82 2.79 5.17; I4 -1.33 -2.53 2.93; I5 2.51 -1.28 2.91; N6 -2.02 0.84 2.27; H7 -2.08 1.77 2.70; H8 -2.73 0.25 2.71; Hf(s) -2.12 0.86 0.01; Hf(s) 0.99 1.90 -0.02; Hf(s) 2.01 -1.20 -0.02; Hf(s) -1.09 -2.25 -0.03; N(s) -0.07 -0.18 0.06"}, "run_times": ["a search for a fragment's poses with the learned potential PET-MAD (88 atoms): 525 s on 16 vCPUs (AMD EPYC).", "relaxations with a learned potential, and not DFT (88 atoms): 31 s on one shared H100.", "rev-vdW-DF2 relaxation of a slab, 3 runs (80 to 88 atoms): 41 to 907 s each on 16 vCPUs (AMD EPYC, Intel Xeon).", "rev-vdW-DF2 single point on a slab, with a search for lower electronic states, 3 runs (80 to 88 atoms): 50 to 641 s each on 16 vCPUs (AMD EPYC, Intel Xeon).", "r²SCAN+rVV10 single point on a slab, with a search for lower electronic states, 2 runs (80 to 88 atoms): 185 to 399 s each on 16 vCPUs (AMD EPYC).", "optB88-vdW single point on a slab, with a search for lower electronic states, 2 runs (80 to 88 atoms): 68 to 134 s each on 16 vCPUs (AMD EPYC, Intel Xeon).", "RPBE single point on a slab, with a search for lower electronic states, 2 runs (80 to 88 atoms): 60 to 84 s each on 16 vCPUs (AMD EPYC, Intel Xeon).", "rev-vdW-DF2 force constants of an adsorbate by finite differences in the DFT code, 2 runs (88 atoms): 502 to 1,817 s each on 16 vCPUs (AMD EPYC, Intel Xeon)."]}